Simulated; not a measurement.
{"formula": "VSe2", "space_group": "P-3m1", "property": "the optical frequencies, with the atoms that move in each", "method": {"name": "lattice dynamics at Γ, starting from the crystal as relaxed in vdW-DF2", "program": "VASP 6.6.1", "run_in": "vdW-DF2", "as_run": ["VASP calculated the vibrations at Γ from displacements in vdW-DF2, for the relaxed crystal, in its magnetic order."], "in_general": "The harmonic frequencies at the zone centre of the primitive cell are calculated in the ground state's own method and magnetic order, for a metal or an insulator. They leave out the longitudinal shift, anharmonicity and the rest of the zone, so they can't show that a crystal is stable. Against 15 or more crystals' measurements, r²SCAN's and HSE06's highest frequency was typically 2 or 3% off, more if soft. Our DFT code gives the force constants, or VASP the forces on displaced atoms, from which our own scripts take them. The scripts impose the crystal's symmetry and the acoustic sum rule, and find the modes.", "caveats": ["The ground state's runs didn't search the filling of the open d or f shell, so a state of lower energy, perhaps with a gap, may have been missed."]}, "notes": ["VASP calculated the vibrations at Γ from displacements in vdW-DF2, for the relaxed crystal, in its magnetic order."], "values": {"lowest_optical_vibration_at_Γ_in_cm⁻¹": 78, "highest_vibration_at_Γ_without_the_longitudinal_shift_in_cm⁻¹": 262}, "structure": {"cell": {"a": 3.562, "c": 6.39}, "sites": [["V", "1a", 0, 0, 0], ["Se", "2d", "1/3", "2/3", 0.2424]], "relaxed_in": "vdW-DF2", "starting_structure": "a calculated one from the Materials Project"}, "notes_on_the_results": {"notes": ["Optical vibrations at Γ in cm⁻¹, each with the element that has the largest share of its kinetic energy: 78 (×2, 76% V), 122 (×2, 100% Se), 187 (100% Se), 262 (76% V).", "Each element's frequency in cm⁻¹, if one of its atoms moved in every primitive cell, all in step, with the other atoms held, as a root mean square over sites and directions: V 143 and Se 119. That leaves out the forces between an atom and its own copies, the nearest 3.6 Å away, so an atom that moved alone could be far faster. The root mean square of all the frequencies at Γ, with the three acoustic ones as zero, is 127 cm⁻¹."]}, "run_times": {"this_calculation": ["VASP, vdW-DF2 forces in one displaced cell for Γ phonons, 3 runs (3 atoms, 3,564 k-points, spin-polarised): 6.1 to 7.2 min each on 16 vCPUs, summing to 20 min."]}}